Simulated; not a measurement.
{"formula": "Cs2HgBr4", "space_group": "Pnma", "property": "relaxed structure and formation energy", "method": {"name": "r²SCAN+rVV10", "program": "dft"}, "notes": ["The values with spin–orbit coupling rest on a further run, with no atom moved. All the others leave it out.", "The hull is built from a list of measured and predicted phases of these elements, in the same method. Most of those were relaxed by a learned potential and then loosely by DFT, which in a few left the potential's cell as it was.", "A label such as Cs1 counts that element's sites, in the structure's order.", "The formation energy is relative to bcc Cs, solid Hg and solid Br₂.", "The gap of a halide in r²SCAN+rVV10 is typically 25 to 35% too narrow, by our tests."], "structure": {"cell": {"a": 10.275, "b": 7.819, "c": 13.662}, "sites": [["Cs", "4c", 0.0195, 0.25, 0.1653], ["Cs", "4c", 0.3864, 0.25, 0.9122], ["Hg", "4c", 0.2827, 0.25, 0.5775], ["Br", "4c", 0.0334, 0.25, 0.8977], ["Br", "4c", 0.1776, 0.25, 0.4005], ["Br", "8d", 0.1714, 0.52, 0.6552]], "relaxed_in": "r²SCAN+rVV10", "before_relaxation": {"source": "a measured one from the Crystallography Open Database", "space_group": "Pnma", "cell": {"a": 10.27, "b": 7.946, "c": 13.935}, "sites": [["Cs", "4c", 0.0173, 0.25, 0.1723], ["Cs", "4c", 0.3793, 0.25, 0.901], ["Hg", "4c", 0.2786, 0.25, 0.5765], ["Br", "4c", 0.0259, 0.25, 0.9086], ["Br", "4c", 0.1786, 0.25, 0.4062], ["Br", "8d", 0.179, 0.511, 0.6585]]}}, "values": {"formation_energy_eV_per_atom": -1.434, "energy_above_hull_meV_per_atom": 5, "cohesive_energy_eV_per_atom": 2.61, "band_gap_eV": 2.79, "gap_is_direct": true, "least_direct_gap_eV": 2.79, "density_g_per_cm3": 4.76, "volume_Å3_per_atom": 39.2, "magnetic_order": "none", "formation_energy_with_spin_orbit_eV_per_atom": -1.434, "band_gap_with_spin_orbit_eV": 2.72, "least_direct_gap_with_spin_orbit_eV": 2.72, "dimensions_of_bonding": 3, "is_polar": false, "nearest_neighbours_Å": {"Hg–Br": 2.6, "Cs–Br": 3.6}, "neighbours": {"Cs1": "9 Br at 3.60 to 4.04 Å", "Cs2": "9 Br (8 at 3.63 to 3.97 and 1 at 4.50 Å) and 1 Hg at 4.07 Å [2 more Br at 4.65 Å]", "Hg": "4 Br (1 at 2.60, 2 at 2.63 and 1 at 2.65 Å) [HgBr₄ tetrahedron, angles 101 to 122°]", "Br1": "1 Hg at 2.60 Å and 5 Cs at 3.63 to 4.50 Å", "Br2": "1 Hg at 2.65 Å and 5 Cs at 3.60 to 3.97 Å", "Br3": "1 Hg at 2.63 Å and 4 Cs at 3.62 to 3.82 Å"}, "lowest_mixture_of_other_formulas": [{"formula": "Cs7Hg3Br13", "space_group": "I4/mcm", "share_of_atoms": 0.821, "formation_energy_eV_per_atom": -1.494, "structure_is_by_analogy": true}, {"formula": "CsHgBr3", "space_group": "C2/c", "share_of_atoms": 0.179, "formation_energy_eV_per_atom": -1.186, "structure_is_from": "the Materials Project"}], "energy_above_that_mixture_meV_per_atom": 5}, "measured": ["Measured at 295 K: a = 10.270 Å, b = 7.946 Å and c = 13.935 Å (Pinheiro et al., Acta Crystallographica B, 1998; COD 2105659). The relaxed volume is 3.5% smaller. In the measured cell, the relaxed fractional coordinates put every atom within 0.18 Å of its measured place.", "Measured: volume 40.19 Å³/atom (diffraction).", "Measured: volume 40.61 Å³/atom (295 K, diffraction)."], "notes_on_the_results": {"notes": ["DFT reaches this structure both by itself and after a learned potential has taken the relaxation's first steps. No distortion of lower symmetry was looked for, except any that an order of spins or orbitals brings, so the crystal may be unstable against one.", "Another structure of this formula, one from the Materials Project in space group P2_1/m, lies 4 meV per atom below the crystal, which counts as a tie, and has nearly the same volume.", "No moments survive from a start with parallel spins.", "The band gap is direct, at Γ."], "on_the_method": {"known_error": "On compounds with a large volume per atom in our tests, it missed measured formation enthalpies by 0.06 eV per atom and volumes by 1.7% on average. Its competing phases and elements may have used any of our builds. Put on one zero, their energies agreed within 0.13 meV per atom in nine of ten, but about one magnetic run in fifty ended in another state."}}, "run_times": {"relaxation_and_ground_state": ["The learned potential PET-MAD, first guess at the structure, which DFT may not use (28 atoms): 18 s on 4 vCPUs (AMD EPYC).", "r²SCAN+rVV10 single point, 2 runs (28 atoms, 12 k-points, spin-polarised): 15 to 19 s each on 16 vCPUs (AMD EPYC).", "r²SCAN+rVV10 single point (28 atoms, 8 k-points): 24 s on 4 vCPUs (AMD EPYC).", "r²SCAN+rVV10 relaxation, 3 runs (28 atoms): from 14 s (8 k-points, 4 steps) to 27 s (12 k-points, 7 steps) on 16 vCPUs (AMD EPYC), summing to 58 s.", "r²SCAN+rVV10 single point with band energies, 2 runs (28 atoms, 12 k-points): 11 s (bands at 4 k-points) and 30 s (bands at 28 k-points) on 16 vCPUs (AMD EPYC).", "r²SCAN+rVV10+SOC single point with band energies (28 atoms, 8 k-points, bands at 11 k-points): 34 s on 16 vCPUs (AMD EPYC).", "Together these used 47 vCPU-minutes."]}}